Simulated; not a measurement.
{"formula": "In4Se3S2", "space_group": "C2/m", "property": "Bader charges", "method": {"name": "r²SCAN+rVV10, with Bader's analysis of the density", "program": "our DFT code", "known_error": "In our tests on over 100 crystals, our DFT code's and VASP's mean charges of an element differed by 0.01 e in the median, and by about 0.3 e at most, in perchlorates, where our DFT code's match a calculation with all the electrons."}, "notes": ["Sites are numbered by element in the order of the structure's list, and are given only where an element's atoms differ by 0.05 e or more.", "A Bader charge is not an oxidation state: in a salt it's usually smaller, and in an alloy it also counts how the atoms share the space.", "Our own script averages the atoms' charges, and gives any maximum of the density on a bond between two like atoms of a non-metal or metalloid to those atoms.", "Electrons between the atoms, as in an electride, count as an atom's unless the density has a maximum there."], "structure": {"cell": {"a": 13.274, "b": 3.928, "c": 9.777, "beta": 120.74}, "sites": [["In", "4i", 0.2048, 0, 0.3177], ["In", "4i", 0.3992, 0, 0.1065], ["Se", "2a", 0, 0, 0], ["Se", "4i", 0.1943, 0, 0.7908], ["S", "4i", 0.3886, 0, 0.6093]], "relaxed_in": "r²SCAN+rVV10", "starting_structure": "a calculated one from the Alexandria database"}, "values": {"mean_charges_e": {"In": 1.13, "Se": -0.87, "S": -0.95}, "charges_of_unlike_sites_e": {"In1": 1.21, "In2": 1.05}, "mean_basin_volumes_Å3": {"In": 17.9, "Se": 29.6, "S": 29.4}}, "ground_state": {"method": "r²SCAN+rVV10", "program": "our DFT code", "energy_above_hull_meV_per_atom": 57, "magnetic_order": "none"}, "run_times": {"this_property": ["Our DFT code, r²SCAN+rVV10 single point with Bader charges (9 atoms, 432 k-points): 11 s on 16 vCPUs (AMD EPYC)."]}}